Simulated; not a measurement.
{"formula": "BaAg2GeSeS3", "space_group": "Cm", "property": "refractive index and optical absorption", "method": {"name": "r²SCAN+rVV10 by independent particles, moved to HSE06's gap, without excitons, local fields, phonons or spin–orbit coupling", "program": "dft", "known_error": "In our tests on 54 crystals with direct gaps over 1.2 eV, it missed the refractive index measured below the gap by 3% on average, while Abbe numbers were about a quarter too high, and absorption near the edge was often only half the measured."}, "notes": ["The onsets share the error of HSE06's gap. In our tests on 80 compounds of Cu or Ag, HSE06 missed the measured gap by 0.35 eV on average, and was usually too narrow.", "Coordinates of k are in the reciprocal axes of the conventional cell.", "The remaining notes are on the crystal's structure and ground state.", "r²SCAN+rVV10 puts Cu's and Ag's filled d levels too high, so such a compound's gap is typically 0.6 to 1.1 eV too narrow, and can close."], "caution": "Some of these results are doubtful; see the notes after them.", "values": {"refractive_index_at_long_wavelengths": 2.48, "electronic_permittivity": 6.17, "refractive_index_at_589_nm": 2.66, "refractive_index_at_589_nm_by_polarisation": {"at 4° from a": 2.5, "along b": 2.73, "nearly perpendicular to the ab plane": 2.76}, "birefringence_at_long_wavelengths": 0.208, "birefringence_at_589_nm": 0.263, "abbe_number": null, "onset_of_direct_absorption_at_1_per_μm_eV": 2.69, "onset_above_band_gap_eV": 1.25, "onset_of_direct_absorption_at_10_per_μm_eV": 3.18, "direct_absorption_at_589_nm_per_μm": 0.016, "efficiency_of_an_ideal_solar_cell_0.5_μm_thick_by_direct_absorption_percent": 4.7}, "structure": {"cell": {"a": 8.077, "b": 9.672, "c": 6.331, "beta": 129.19}, "sites": [["Ag", "4b", 0, 0.2428, 0], ["Ba", "2a", 0.5018, 0, 0.487], ["Ge", "2a", 0.0178, 0, 0.51], ["Se", "2a", 0.6597, 0, 0.1103], ["S", "2a", 0.0416, 0, 0.8787], ["S", "4b", 0.1689, 0.1897, 0.5043]], "relaxed_in": "r²SCAN+rVV10", "starting_structure": "a calculated one from the Open Quantum Materials Database"}, "ground_state": {"method": "r²SCAN+rVV10", "program": "dft", "energy_above_hull_meV_per_atom": 5, "magnetic_order": "none"}, "notes_on_the_results": {"notes": ["Every transition is moved up by 0.65 eV, which makes the least direct gap 1.88 eV, as in HSE06. The band gap in HSE06 is 1.44 eV, and without phonons nothing is absorbed between the two.", "The transition across r²SCAN+rVV10's least direct gap, at the zone-boundary point k = (1, 0, −0.5), is forbidden or nearly so: its Kane energy 2|p|²/m is under 0.01 eV. The first transition at that point whose mean Kane energy is 1 eV or more lies 2.10 eV higher.", "Direct absorption that is under 1 per μm, but can still matter in a thick piece, begins at the least direct gap of 1.88 eV.", "Some polarisation reaches 1 per μm at 2.63 eV, and at 2.86 eV all of them do, a spread of 0.23 eV. The first polarisation lies along a and the last along b, 90° apart.", "Up to 9 eV, the mean ε₂, smoothed by 0.1 eV, has peaks of 6.9 at 4.5 eV and 8.3 at 6.7 eV.", "Light of 589 nm lies above the direct gap, so the index there is the real part of a complex one, which we haven't tested and which can change fast with the wavelength. The mean index rises by 0.1856 from 656 to 486 nm, for an Abbe number of 9.0, which doesn't count, since the crystal absorbs at or near those wavelengths.", "Sunlight (AM1.5G) offers 31.3 mA/cm² above the band gap of 1.44 eV, of which a film 500 nm thick on a mirror, with no reflection at its front, absorbs 4.7 by direct transitions. With only the radiative loss of a perfect absorber with that gap, a film's efficiency would be 4.7%. With so indirect a gap a real film also absorbs with a phonon's help, as silicon does, and could be far more efficient."]}, "run_times": {"this_property": ["HSE06 single point with band energies (8 atoms, 90 k-points, bands at 2 k-points): 26 s on 16 vCPUs (AMD EPYC).", "r²SCAN+rVV10 single point with independent-particle optics (8 atoms, 168 k-points, 84-point k-mesh for the optics, 89 bands, k·p interpolation between the k-points): 77 s on 4 vCPUs (AMD EPYC).", "r²SCAN+rVV10 single point with independent-particle optics (8 atoms, 168 k-points, 1 k-point for the optics, 18 empty bands): 53 s on 4 vCPUs (AMD EPYC).", "Together these used 16 vCPU-minutes."]}}